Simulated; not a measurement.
{"formula": "Co3RuSb8", "space_group": "P2/m", "property": "Bader charges", "method": {"name": "r²SCAN, with Bader's analysis of the density", "program": "our DFT code", "known_error": "In our tests on over 100 crystals, our DFT code's and VASP's mean charges of an element differed by 0.01 e in the median, and by about 0.3 e at most, in perchlorates, where our DFT code's match a calculation with all the electrons."}, "notes": ["Sites are numbered by element in the order of the structure's list, and are given only where an element's atoms differ by 0.05 e or more.", "A Bader charge is not an oxidation state: in a salt it's usually smaller, and in an alloy it also counts how the atoms share the space.", "Our own script averages the atoms' charges, and gives any maximum of the density on a bond between two like atoms of a non-metal or metalloid to those atoms.", "Electrons between the atoms, as in an electride, count as an atom's unless the density has a maximum there.", "The values leave out spin–orbit coupling.", "The remaining notes are on the crystal's structure and ground state.", "r²SCAN puts the magnetic metals Cr, Fe and Co too low in energy beside many of their compounds, so one that has been made can seem unstable, most of all where that element is among its competing phases."], "values": {"mean_charges_e": {"Co": -0.19, "Ru": -0.41, "Sb": 0.12}, "charges_of_unlike_sites_e": {"Sb1": 0.08, "Sb2": 0.15, "Sb3": 0.1, "Sb4": 0.17}, "mean_basin_volumes_Å3": {"Co": 13.2, "Ru": 18.5, "Sb": 23.4}}, "structure": {"cell": {"a": 5.701, "b": 3.324, "c": 12.951, "beta": 90.1}, "sites": [["Co", "1a", 0, 0, 0], ["Co", "2n", 0.4975, 0.5, 0.7542], ["Ru", "1c", 0, 0, 0.5], ["Sb", "2m", 0.199, 0, 0.1771], ["Sb", "2m", 0.1991, 0, 0.6847], ["Sb", "2n", 0.3011, 0.5, 0.9307], ["Sb", "2n", 0.3178, 0.5, 0.4242]], "relaxed_in": "r²SCAN", "starting_structure": "a calculated one, made by putting other elements into a structure from the Materials Project or the Crystallography Open Database and relaxing it with the learned potential PET-OMat"}, "ground_state": {"method": "r²SCAN", "program": "our DFT code", "energy_above_hull_meV_per_atom": 43, "magnetic_order": "none"}, "run_times": {"this_property": ["Our DFT code, r²SCAN single point with Bader charges (12 atoms, 360 k-points): 25 s on 16 vCPUs (AMD EPYC)."]}}